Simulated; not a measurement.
{"formula": "C4H6N2O7SSr", "space_group": "P-1", "property": "effective masses", "method": {"name": "r²SCAN+rVV10 without spin–orbit coupling or phonons, as the bare bands' conductivity masses, averaged over each edge's carriers at 300 K", "program": "The DFT code and BoltzTraP2 26.3.1"}, "notes": ["A carrier's mass is the harmonic mean over directions.", "The distance to the next band is the least at one k-point, among the states within 0.1 eV of the edge.", "A density-of-states mass gives the effective density of states at 300 K, and can lie under the conductivity mass where a band isn't parabolic.", "Values are capped at 50 mₑ. A heavier mass is only rough, and the interpolation's noise can make it far too light.", "Coordinates of k are in the reciprocal axes of the conventional cell.", "The remaining notes are on the crystal's structure and ground state.", "The gap in r²SCAN+rVV10 is typically 20 to 30% too narrow, by our tests."], "caution": "Some of these results are doubtful; see the notes after them.", "values": {"electron_mass_mₑ": 37, "electron_masses_by_direction_mₑ": {"at 15° from [111]": 17, "at 16° from b": "over 50", "at 10° from [10−1]": "over 50"}, "electron_mass_within_layers_mₑ": "over 50", "electron_density_of_states_mass_mₑ": 17, "effective_density_of_conduction_states_at_300_K_per_cm3": 1.8e+21, "conduction_bottom_at": "near k = (0.18, −0.4, 0.3)", "distance_to_the_next_conduction_band_eV": 0.05, "hole_mass_mₑ": 3.7, "hole_masses_by_direction_mₑ": {"at 16° from [110]": 2.2, "at 2° from [1−10]": 2.7, "normal to the ab plane": "over 50"}, "hole_mass_within_layers_mₑ": 2.5, "hole_density_of_states_mass_mₑ": 4.9, "effective_density_of_valence_states_at_300_K_per_cm3": 2.8e+20, "valence_top_at": "zone-boundary point k = (0, 0, 0.5)", "distance_to_the_next_valence_band_eV": 0.19}, "structure": {"cell": {"a": 7.001, "b": 8.927, "c": 9.056, "alpha": 118.28, "beta": 109.64, "gamma": 93.28}, "sites": [["Sr", "2i", 0.1969, 0.3385, 0.4006], ["C", "2i", 0.0839, 0.8989, 0.2877], ["C", "2i", 0.2287, 0.9931, 0.488], ["C", "2i", 0.2806, 0.7271, 0.5289], ["C", "2i", 0.3258, 0.9194, 0.5929], ["O", "2i", 0.0214, 0.9947, 0.2243], ["O", "2i", 0.0328, 0.605, 0.8583], ["O", "2i", 0.0418, 0.7339, 0.1978], ["O", "2i", 0.1107, 0.66, 0.518], ["O", "2i", 0.2963, 0.1719, 0.1151], ["O", "2i", 0.3777, 0.5443, 0.7644], ["O", "2i", 0.4133, 0.6455, 0.4909], ["N", "2i", 0.2912, 0.1676, 0.5837], ["N", "2i", 0.4609, 0.0392, 0.7632], ["H", "2i", -0.0017, 0.4795, 0.8142], ["H", "2i", 0.0307, 0.6606, 0.9812], ["H", "2i", 0.1805, 0.1144, 0.9906], ["H", "2i", 0.275, 0.5871, 0.8141], ["H", "2i", 0.3574, 0.0786, 0.1213], ["H", "2i", 0.4929, 0.647, 0.8182], ["S", "2i", 0.4596, 0.234, 0.789]], "relaxed_in": "r²SCAN+rVV10", "starting_structure": "a calculated one from the Materials Cloud three-dimensional crystals database, as copied in the data set Massive Atomic Diversity"}, "ground_state": {"method": "r²SCAN+rVV10", "program": "dft", "energy_above_hull_meV_per_atom": 139, "magnetic_order": "none"}, "notes_on_the_results": {"notes": ["Electrons, whose edge lies at a point near k = (0.18, −0.4, 0.3): 17.0 mₑ at 15° from [111], 60 at 16° from b and 200 at 10° from [10−1], with a harmonic mean of 37.4. Within the layers the mass runs from 52 mₑ at 7° from [110] to 68 at 21° from [1−10], with a harmonic mean of 59. Their density-of-states mass, with all bands and valleys, is 17.0 mₑ. At the edge's own wavevector, the next band lies 0.15 eV higher. Among the states within 0.1 eV of the edge, that vertical distance falls to about 0.05 eV.", "Holes, whose edge lies at the zone-boundary point k = (0, 0, 0.5): 2.25 mₑ at 16° from [110], 2.71 at 2° from [1−10] and 210 normal to the ab plane, with a harmonic mean of 3.66. Within the layers the mass runs from 2.25 mₑ at 16° from [110] to 2.71 at 2° from [1−10], with a harmonic mean of 2.46. Their density-of-states mass, with all bands and valleys, is 4.94 mₑ. At the edge's own wavevector, the next band lies 0.33 eV lower. Among the states within 0.1 eV of the edge, that vertical distance falls to about 0.19 eV.", "HSE06 puts the conduction bottom at zone-boundary point k = (0, 0.5, −0.5), so the electrons' masses may differ from these."], "on_the_method": {"known_error": "We have no test on bands as narrow as its electrons' and holes', whose masses depend strongly on the functional, and whose real carriers often hop as small polarons."}}, "run_times": {"this_property": ["r²SCAN+rVV10 single point with band energies, 5 runs (42 atoms, 24 k-points): from 8 s (bands at 1 k-point) to 39 s (bands at 320 k-points) on 16 vCPUs (AMD EPYC), summing to 2.3 min.", "BoltzTraP2, band interpolation and Boltzmann transport (42 atoms, 7 bands, 320 irreducible k-points): 5 s on 4 vCPUs (Intel Xeon).", "Together these used 37 vCPU-minutes."]}}